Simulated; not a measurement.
{"formula": "TlMnZrF7", "space_group": "Cmcm", "property": "magnetocrystalline anisotropy and orbital moments", "method": {"name": "r²SCAN with spin–orbit coupling, in the projected form, by second variation", "program": "dft", "known_error": "On insulators with first-row d³ or high-spin d⁵ ions in our tests, it missed the measured anisotropy by up to 0.35 meV per magnetic atom. On eight of those in the DFT code, second variation missed by up to 0.13 meV, which was half of that crystal's measured value, and gave the wrong sign for one with a tiny anisotropy. r²SCAN has no unique form for spins that can tilt. On 60 random magnets with small cells, in the DFT code but with older PAW data and coarser k-meshes, the spin–orbit part in its multicollinear form, which we trust less, differed from the projected form's by a median of 21%, and had the other sign for 6. In the projected form, second variation came within 10% of self-consistent runs for 56 of the 58 of those that had both."}, "notes": ["These values belong to the calculated collinear order, which may well not be the real one, and another order would have others.", "In the calculated order, spins are opposed in half of the Mn–Mn pairs at 5.48 Å and in half at 5.90 Å. The real crystal's pattern can be another.", "Spin–orbit coupling is added to the collinear state by second variation. In r²SCAN the spin moments within atomic spheres are Mn ±4.28 μB. This calculation leaves out the U, so its moments and gap differ from the ground state's. Without spin–orbit coupling, and on a rough k-mesh, the gap is about 3.9 eV.", "With so heavy an element, second variation can be a third off a self-consistent result.", "The anisotropy is for 0 K, and includes the dipolar energy.", "The remaining notes are on the crystal's structure and ground state.", "A measured crystal that otherwise matches it is reported with a distortion to a lower symmetry, which the calculated one lacks.", "In our tests on five chlorides and bromides, the gap in r²SCAN with a U was up to 1.5 eV too narrow. We have tested no fluoride, whose gap may be several eV too narrow.", "With spin–orbit coupling a gap in r²SCAN+U is usually too narrow, so it needn't be nearer the real one than the gap without.", "r²SCAN+U can choose the wrong magnetic order, or give one to a crystal that really has none."], "caution": "The crystal's structure or ground state is in some doubt; see the notes after the results.", "structure": {"cell": {"a": 6.679, "b": 10.962, "c": 8.299}, "sites": [["Tl", "4a", 0, 0, 0], ["Mn", "4c", 0, 0.3084, 0.25], ["Zr", "4c", 0, 0.6908, 0.25], ["F", "4c", 0, 0.5046, 0.25], ["F", "8f", 0, 0.2999, 0.506], ["F", "8g", 0.1828, 0.848, 0.25], ["F", "8g", 0.198, 0.1416, 0.25]], "relaxed_in": "r²SCAN+U (U = 1.7 eV on Mn)", "starting_structure": "a measured one from the Crystallography Open Database"}, "values": {"anisotropy_constant_MJ_per_m3": 0.018, "anisotropy_energy_meV_per_magnetic_atom": 0.017, "easy_axis": "[0.78 −0.08 1]", "hard_axis": "[1 −0.39 −0.56]", "direction_is_clear_of_the_known_error": false}, "ground_state": {"method": "r²SCAN+U", "program": "dft", "energy_above_hull_meV_per_atom": 0, "magnetic_order": "antiferromagnetic", "kind_of_order_is_decided_in_this_method": false}, "notes_on_the_results": {"notes": ["The easiest direction comes out as [0.78 −0.08 1]. Spins along [0.82 1 −0.27] cost 0.0169 meV per magnetic atom more, and along [1 −0.39 −0.56], the hardest, 0.0500. The barrier between the first two is K = 0.0178 MJ/m³. K is less than semilocal functionals usually miss by in an insulator, so which direction is easier isn't settled. The order has less symmetry than the crystal, and these directions are for one of its domains.", "In meV per magnetic atom, the energy along [0.82 1 −0.27] less that along [0.78 −0.08 1] is made of +0.0077 from spin–orbit coupling in second variation and +0.0092 from the dipolar fields between the atoms (without a sample's shape). Half the change in each element's spin–orbit energy is Tl +0.0043, Mn +0.0090, Zr −0.0013, F −0.0041. That splits what two elements cause together equally between them, and would add up to the first part if second order were exact.", "Orbital moments projected on orthogonalised (Löwdin) atomic orbitals are all under 0.002 μB.", "The dipolar part is summed over the spin density of the run without spin–orbit coupling. It leaves out each atom's field on itself, taking an atom to be all the points that lie nearest to it. With touching spheres as the atoms, it would be +0.0075 meV per magnetic atom, in place of +0.0092.", "In its projected form, r²SCAN sees the spin density only along the direction that is being tested, so a tilt of the spins away from that direction has no exchange field.", "The finest k-mesh has 192 points, with a smearing of 0.05 eV. The directions are compared by their free energies at that smearing. The PAW data and the cutoff, of 627 eV, are the defaults of the DFT code.", "The remaining notes are on the crystal's structure and ground state.", "The crystal's relaxation began in space group P2_1/m with 20 atoms in the primitive cell, and ended within 0.03 Å of the higher symmetry of space group Cmcm.", "The magnetic order is undecided, since the lowest states are too close to rank with confidence.", "The gap depends on the order: in r²SCAN+U and on the same k-points, another state, with a net moment of 5.0 μB per formula unit, has a gap that is 0.20 eV narrower.", "The ground state's band edges weren't searched for again with spin–orbit coupling, so its gap with that may be too wide."]}, "run_times": {"this_property": ["r²SCAN single point (40 atoms, 24 k-points, spin-polarised): 30 s on 8 vCPUs (Intel Xeon).", "NumPy and SciPy, dipolar sum over the spin density: 26 s on 8 vCPUs (Intel Xeon).", "r²SCAN single point with force-theorem magnetic anisotropy, continued from the converged state, 2 runs (40 atoms, 24 k-points, spin-polarised): 2.2 min and 9.0 min (192-point k-mesh for the non-self-consistent bands) on 8 vCPUs (Intel Xeon).", "Together these used 97 vCPU-minutes."]}}